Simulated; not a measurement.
{"formula": "ScRhGaAl4", "space_group": "P4/mmm", "property": "relaxed structure and formation energy", "method": {"name": "r²SCAN", "program": "dft", "known_error": "On alloys and other crystals with few anions or none in our tests, it missed measured formation enthalpies by 0.05 eV per atom and volumes by 1.5% on average. Its competing phases and elements may have used any of our builds. Put on one zero, their energies agreed within 0.13 meV per atom in nine of ten, but about one magnetic run in fifty ended in another state."}, "notes": ["A learned potential took the relaxation's first steps, and DFT finished it. No distortion of lower symmetry was looked for, except any that an order of spins or orbitals brings, so the crystal may be unstable against one.", "The hull is built from a list of measured and predicted phases of these elements, in the same method. Most of those were relaxed by a learned potential and then loosely by DFT, which in a few left the potential's cell as it was.", "In our tests the cohesive energies of 22 transition metals missed by 0.4 eV per atom on average, and a compound carries its elements' errors in proportion.", "The states at the Fermi level are averaged over about 0.1 eV.", "The formation energy is relative to hcp Sc (ferromagnetic in r²SCAN, unlike the real metal; the moments lower that metal by about 40 meV per Sc atom), fcc Rh, α-Ga and fcc Al.", "Our list of phases has no other structure of this formula, so none was compared."], "structure": {"cell": {"a": 4.186, "c": 6.688}, "sites": [["Sc", "1a", 0, 0, 0], ["Rh", "1b", 0, 0, 0.5], ["Ga", "1c", 0.5, 0.5, 0], ["Al", "4i", 0, 0.5, 0.2972]], "relaxed_in": "r²SCAN", "before_relaxation": {"source": "a calculated one from the Open Quantum Materials Database", "space_group": "P4/mmm", "cell": {"a": 4.206, "c": 6.74}, "sites": [["Sc", "1a", 0, 0, 0], ["Rh", "1b", 0, 0, 0.5], ["Ga", "1c", 0.5, 0.5, 0], ["Al", "4i", 0, 0.5, 0.2964]]}}, "values": {"formation_energy_eV_per_atom": -0.679, "energy_above_hull_meV_per_atom": 0, "cohesive_energy_eV_per_atom": 4.49, "band_gap_eV": 0.0, "states_at_fermi_level_per_eV_per_atom": 0.28, "unenhanced_sommerfeld_coefficient_mJ_per_K2_per_mol_of_atoms": 0.66, "density_g_per_cm3": 4.61, "volume_Å3_per_atom": 16.74, "magnetic_order": "none", "dimensions_of_bonding": 3, "is_polar": false, "nearest_neighbours_Å": {"Rh–Al": 2.49, "Ga–Al": 2.89, "Sc–Al": 2.89}, "neighbours": {"Sc": "8 Al at 2.89 Å, 4 Ga at 2.96 Å and 2 Rh at 3.34 Å", "Rh": "8 Al at 2.49 Å and 2 Sc at 3.34 Å", "Ga": "8 Al at 2.89 Å and 4 Sc at 2.96 Å [cuboctahedron]", "Al": "2 Rh at 2.49 Å, 5 Al (1 at 2.71 and 4 at 2.96 Å), 2 Sc at 2.89 Å and 2 Ga at 2.89 Å"}, "lowest_mixture_of_other_formulas": [{"formula": "Sc2Ga3Al3", "space_group": "Pmmm", "share_of_atoms": 0.381, "formation_energy_eV_per_atom": -0.502, "structure_is_from": "Alexandria"}, {"formula": "Rh2Al5", "space_group": "P6_3/mmc", "share_of_atoms": 0.286, "formation_energy_eV_per_atom": -0.797, "structure_is_from": "the Materials Project"}, {"formula": "Sc2Rh3Al9", "space_group": "C2/c", "share_of_atoms": 0.191, "formation_energy_eV_per_atom": -0.859, "structure_is_from": "Alexandria"}, {"formula": "ScRhAl5", "space_group": "P4/mmm", "share_of_atoms": 0.143, "formation_energy_eV_per_atom": -0.671, "structure_is_from": "OQMD"}], "energy_above_that_mixture_meV_per_atom": -1}, "notes_on_the_results": {"notes": ["The relaxed crystal is itself among the listed phases, one from OQMD.", "No lower state came from starting with parallel or opposed spins."]}, "run_times": {"relaxation_and_ground_state": ["The learned potential PET-MAD, first guess at the structure, which DFT may not use (7 atoms): 10 s on 4 vCPUs (AMD EPYC).", "r²SCAN single point, 10 runs: from 3 s (7 atoms, 294 k-points, light settings) to 18 s (14 atoms, 144 k-points, spin-polarised, light settings) on 4 vCPUs (AMD EPYC), summing to 81 s.", "r²SCAN relaxation (7 atoms, 384 k-points, 5 steps): 13 s on 4 vCPUs (AMD EPYC).", "r²SCAN single point with band energies (7 atoms, 384 k-points, bands at 186 k-points): 11 s on 4 vCPUs (AMD EPYC).", "Together these used 7.7 vCPU-minutes."]}}